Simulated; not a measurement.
{"subject": "Diffusion of one Cu adatom on Ta(110) with Pb in a quarter of its top layer", "series": ["Adatoms on Ta(110) with Pb in a quarter of its top layer, in which the adatom changes", "Cu adatoms on Ta(110), with a solute in a quarter of its top layer, in which the solute changes"], "substrate": "The cell has Pb₄Ta₆₀ and one adatom, in 11.41 × 11.41 Å at 109°, and is 22.5 Å high. It was cut from the bcc crystal (a = 3.294 Å in r²SCAN+rVV10), with close-packed rows along x, and its lowest 32 atoms are held. The added element's arrangement is a chosen model, p(2×2), and wasn't compared with others, such as mixed, clustered or misfitted ones. The clean slab was relaxed in each semilocal method, also from one random shake, which found nothing lower by over 0.02 eV. No other reconstruction was tried, whatever the real face does.", "method": {"r²SCAN+rVV10": "Plane-wave PAW in the DFT code, with a cutoff of 450 eV (the middle of a smooth one), 3 × 3 k-points centred on Γ, Gaussian smearing of 0.15 eV extrapolated to zero, and a dipole correction. Sites and saddles were run without spin, unless a test of each found a lower magnetic state. Each site and saddle is converged to 0.03 eV/Å on DFT's own forces, and each saddle's DFT curvature along its path is negative or nearly zero, unless a doubt says otherwise. Forces had an SCF tolerance of 1e-6 eV an atom, which is looser than the default. Each energy had the default, and the program's search for lower electronic states.", "PBEsol": "Converged in the same way at its own lattice constant (-0.4%), with a cutoff of 420 eV. Its points began at r²SCAN+rVV10's, and it had no search of its own for other sites or paths.", "RPBE": "Converged in the same way at its own lattice constant (+1.4%), with a cutoff of 420 eV. Its points began at r²SCAN+rVV10's, and it had no search of its own for other sites or paths.", "search": "The learned potential PET-MAD-S v1.6.0 and then PET-OMat-S v1.0.0, corrected to this case's 33 r²SCAN+rVV10 points, proposed the structures. From 13 unlike places it found 2 sites and traced 9 paths between sites, and 5 exchanges with one surface atom, of which DFT followed the lowest if it came within about 0.6 eV of the hops. Every energy here is DFT's, but which sites a saddle joins, and the stability of each point in other directions, rest on that corrected potential.", "left_out": "The energies have no zero-point or thermal part, and no spin–orbit coupling. The cell is neutral, and the surface has no defects but those named."}, "known_errors": ["No measurement on a strained, capped, alloyed or partly covered metal was compared. Against 87 measured barriers on flat faces, mostly of metals, r²SCAN+rVV10's median error is 26% (0.08 eV), more often too high than too low, which misses our mark of 20%. Between cases that share an adatom or a substrate and differ by over 0.1 eV, it has the right order in 169 of 186 pairs, with a mean error of 47% of the mean difference. The measurements have errors too, and those of different laboratories sometimes differ severalfold. On the 67 that all three have, the median errors are 25% in r²SCAN+rVV10, 26% in PBEsol and 19% in RPBE.", "Against 26 measured adsorption energies of metal atoms, nearly all on metals, r²SCAN+rVV10's median error is 26% (0.53 eV; always guessing the measured median gives 15%), and it binds too strongly in 21. That misses our mark of 10%.", "A harder search from other starts, begun on another potential, was made for 24 random cases of this sort. It changed none of 31 barriers by over 0.03 eV, and 2 more had a value in only one of the searches. Rearranged structures are only met by chance, and it met one over 0.1 eV below the usual search's lowest in 1 of those cases. In one its lowest site was 1.6 eV (20%) higher.", "In 15 random cases on flat metals, two more layers with a finer k-mesh and more vacuum changed barriers by a mean of 0.01 eV (2% of their mean size) and at most 0.03 eV, and adsorption energies by a mean of 0.04 eV (1% or less of their mean size) and at most 0.14 eV. In 1 case the larger cell gave no barrier. In one more the two cells' lowest sites were unlike structures, 2.8 eV apart.", "In 11 random cases on flat metals, a wider cell changed barriers by a mean of 0.01 eV (3% of their mean size) and at most 0.07 eV, and adsorption energies by a mean of 0.04 eV (1% of their mean size) and at most 0.11 eV. In one more the two cells' lowest sites were unlike structures, 1.1 eV apart."], "meanings": "An adsorption energy is from the clean slab and the free atom, and is negative where the atom binds. A barrier for hopping is the highest saddle on the lowest route that was found from the adatom's lowest site to a copy of it, less that site's energy. A structure counts as rearranged, and not as a site, if an atom of the slab has left its place, or if the adatom lies over 2 Å below where it would touch the slab from above (by covalent radii). In an exchange the adatom takes a surface atom's place, and that atom becomes the adatom. Its barrier also counts from the lowest site.", "energies_eV": {"barrier for hopping, in the easiest direction": {"r²SCAN+rVV10": 0.873, "PBEsol": 0.873, "RPBE": 0.784}, "barrier for exchange with a surface atom": {"r²SCAN+rVV10": 0.861, "PBEsol": 0.845, "RPBE": 0.735}, "adsorption energy": {"r²SCAN+rVV10": -3.647, "PBEsol": -3.638, "RPBE": -2.858}}, "agreement_between_methods": ["The barrier for hopping spans 0.089 eV among these 3 methods, or 11% of their mean size.", "The adsorption energy spans 0.789 eV among these 3 methods, or 23% of their mean size.", "Of the easiest hop and exchange, exchange is lower in PBEsol and RPBE, while the two lie within 0.02 eV in r²SCAN+rVV10.", "They agree on the sign of each energy that more than one of them gives."], "rates_per_second": {"about": "At 25, 100, 250 and 400 °C, for crossing one copy of that saddle from the site that its barrier counts from, by transition-state theory with no tunnelling or recrossing. Every method takes r²SCAN+rVV10's prefactors, which treat the adatom alone, on a held slab, as a quantum harmonic oscillator. The prefactors haven't been checked against measurements, and an error of 0.1 eV in a barrier changes a rate 49-fold at 25 °C and 5.6-fold at 400 °C.", "hopping, in the easiest direction": {"prefactor": "2.8e12, 2.8e12, 2.8e12, 2.8e12 (from vibrations of 2.4, 3.1 and 5.1 THz at the site, and 2.6 and 5.5 THz across the saddle)", "r²SCAN+rVV10": "4.8e-3, 4.5e0, 1.1e4, 8.0e5", "PBEsol": "4.8e-3, 4.5e0, 1.1e4, 8.0e5", "RPBE": "1.5e-1, 7.1e1, 7.7e4, 3.7e6", "fastest_over_slowest": "32, 16, 7.2, 4.6"}, "exchange with a surface atom": {"prefactor": "2.8e12, 2.8e12, 2.8e12, 2.8e12 (assumed to be that for hopping in the easiest direction, so these rates may be tenfold off or more)", "r²SCAN+rVV10": "7.7e-3, 6.5e0, 1.4e4, 9.9e5", "PBEsol": "1.4e-2, 1.1e1, 2.0e4, 1.3e6", "RPBE": "1.0e0, 3.3e2, 2.3e5, 8.7e6", "fastest_over_slowest": "1.3e2, 50, 16, 8.8"}}, "routes_in_r²SCAN+rVV10": {"barrier for hopping, in the easiest direction": "Routes of this height span the whole plane. On the corrected potential one of them has 3 moves, of 3.2, 0.0 and 2.5 Å, and advances by (5.7, 0.0) Å. A move of under 0.3 Å is the surface's own rearrangement, such as a dimer's flip.", "barrier for exchange with a surface atom": "On the corrected potential the Pb atom that is pushed out ends 2.8 Å from where the adatom was."}, "sites_and_saddles_in_r²SCAN+rVV10": {"lowest site": {"place": "0.3 Å from a long bridge (the lattice's own site)", "nearest_neighbours_A": "2 Ta at 2.61, 1 Ta at 2.66", "height_over_the_clean_slab's_outermost_atom_A": 1.23, "most_displaced_atom_of_the_slab": "Pb, by 0.10 Å", "adatom's_Bader_charge_e": -0.42, "adatom's_Hirshfeld_moment_muB": 0.0, "change_in_the_work_function_eV": -0.13, "atoms_around_the_adatom_A": "Cu 0.00 0.00 0.00; Ta 1.26 1.20 -1.94; Ta -0.71 -1.59 -1.94; Ta -1.63 1.15 -1.77; Pb 2.22 -1.57 -1.32; Pb 0.27 3.85 -1.22; Pb -3.54 -1.53 -1.22; Ta 0.26 -0.19 -4.13"}, "saddle of the hop": {"energy_over_the_lowest_site_eV": 0.873, "place": "0.7 Å from a short bridge", "nearest_neighbours_A": "1 Ta at 2.41", "height_over_the_clean_slab's_outermost_atom_A": 1.48, "most_displaced_atom_of_the_slab": "Pb, by 0.16 Å", "adatom's_Bader_charge_e": -0.25, "adatom's_Hirshfeld_moment_muB": 0.0, "change_in_the_work_function_eV": -0.13, "adatom's_rough_share_of_the_motion_along_the_path": 0.94, "atoms_around_the_adatom_A": "Cu 0.00 0.00 0.00; Ta 0.84 -0.01 -2.26; Pb -2.16 -0.02 -1.62; Ta -0.17 2.61 -1.99; Ta -1.12 -2.74 -2.19; Ta 1.72 -2.71 -2.01; Pb 3.64 -0.08 -1.45"}, "saddle of the exchange": {"energy_over_the_lowest_site_eV": 0.861, "nearest_neighbours_A": "1 Pb at 2.51, 1 Ta at 2.54, 1 Ta at 2.55, 1 Ta at 2.62", "height_over_the_clean_slab's_outermost_atom_A": 0.52, "most_displaced_atom_of_the_slab": "Pb, by 1.75 Å, with its neighbours 1 Cu at 2.51, 1 Ta at 2.84, 2 Ta at 3.02 Å", "adatom's_Bader_charge_e": -0.56, "adatom's_Hirshfeld_moment_muB": 0.0, "change_in_the_work_function_eV": 0.11, "adatom's_rough_share_of_the_motion_along_the_path": 0.64, "atoms_around_the_adatom_A": "Cu 0.00 0.00 0.00; Pb 1.39 1.97 0.68; Ta 1.50 -1.62 -1.27; Ta -2.03 0.88 -1.27; Ta -1.37 -1.94 -1.11; Ta -0.27 -0.39 -3.29; Ta 3.48 0.98 -1.26; Ta -0.23 3.61 -1.26"}, "end of the exchange": {"nearest_neighbours_A": "1 Ta at 2.53, 1 Pb at 2.61, 1 Ta at 2.62, 2 Ta at 2.67, 2 Ta at 2.88, 2 Ta at 3.03", "height_over_the_clean_slab's_outermost_atom_A": -0.99, "most_displaced_atom_of_the_slab": "Pb, by 1.69 Å, with its neighbours 1 Cu at 2.61, 1 Ta at 3.06, 2 Ta at 3.15 Å", "adatom's_Bader_charge_e": -0.87, "adatom's_Hirshfeld_moment_muB": 0.0, "change_in_the_work_function_eV": 0.13, "atoms_around_the_adatom_A": "Cu 0.00 0.00 0.00; Ta -0.93 -1.32 -1.95; Pb 0.63 0.88 2.38; Ta 1.05 1.48 -1.89; Ta -2.65 0.08 0.29; Ta 0.96 -2.48 0.29; Ta 2.86 0.15 0.29; Ta -0.82 2.75 0.29; Ta -1.84 1.44 -1.94; Ta 1.97 -1.26 -1.94; Ta -1.84 -2.61 0.41; Ta 1.99 2.82 0.44"}, "other site 1": {"energy_over_the_lowest_site_eV": 0.194, "nearest_neighbours_A": "1 Ta at 2.54, 1 Ta at 2.66, 1 Ta at 2.68, 1 Pb at 2.70", "height_over_the_clean_slab's_outermost_atom_A": 1.16, "most_displaced_atom_of_the_slab": "Pb, by 0.83 Å", "adatom's_Bader_charge_e": -0.4, "adatom's_Hirshfeld_moment_muB": 0.0, "change_in_the_work_function_eV": -0.03, "atoms_around_the_adatom_A": "Cu 0.00 0.00 0.00; Ta -1.13 -1.37 -1.82; Ta -1.22 1.49 -1.83; Ta 1.67 -0.98 -1.85; Pb 1.73 1.88 -0.87; Ta 0.13 0.15 -4.00"}}, "clean_surface": {"work_function_eV": {"r²SCAN+rVV10": 4.31, "PBEsol": 4.28, "RPBE": 4.02}, "top_layer's_d_band_centre_from_the_Fermi_level_eV": {"r²SCAN+rVV10": {"Ta": 1.12}}}, "free_atom": {"moment_muB": {"r²SCAN+rVV10": 1.0, "PBEsol": 1.0, "RPBE": 1.0}}, "run_times": ["r²SCAN+rVV10 relaxation of a bulk metal in the DFT code (1 atoms): 12 s on 8 vCPUs (AMD EPYC).", "r²SCAN+rVV10 relaxation of a clean slab (64 atoms): 907 s on 16 vCPUs (AMD EPYC).", "search for sites and paths on the learned potential PET-MAD-S v1.6.0 (65 atoms): 757 s on 8 vCPUs (AMD EPYC).", "r²SCAN+rVV10 single points that steer the search in the DFT code, 5 runs (65 atoms): 397 to 757 s each on 16 vCPUs (AMD EPYC, AMD EPYC 9755, Intel Xeon).", "search for sites and paths on the learned potential PET-OMat-S v1.0.0, corrected to the DFT points so far, 2 runs (65 atoms): 413 to 1,481 s each on 8 vCPUs (AMD EPYC).", "search for sites and paths on the learned potential PET-OMat-S v1.0.0, corrected to the DFT points so far (65 atoms): 516 s on 16 vCPUs (AMD EPYC).", "r²SCAN+rVV10 points that settle a minimum, and its search for lower states, in the DFT code, 3 runs (65 atoms): 1,276 to 3,790 s each on 16 vCPUs (AMD EPYC, Intel Xeon, Intel Xeon 6975P-C).", "r²SCAN+rVV10 points that settle a saddle, and its search for lower states, in the DFT code, 2 runs (65 atoms): 1,277 to 2,923 s each on 16 vCPUs (AMD EPYC, Intel Xeon).", "r²SCAN+rVV10 single point of a clean slab, with the search for lower states, in the DFT code (64 atoms): 1,310 s on 16 vCPUs (Intel Xeon).", "r²SCAN+rVV10 states of a free atom in the DFT code (1 atoms): 31 s on 8 vCPUs (AMD EPYC).", "r²SCAN+rVV10 single points for the adatom's vibrations in the DFT code, 2 runs (65 atoms): 403 to 466 s each on 16 vCPUs (AMD EPYC).", "PBEsol relaxation of a bulk metal in the DFT code (1 atoms): 8 s on 8 vCPUs (AMD EPYC).", "PBEsol relaxation of a clean slab, 2 runs (64 atoms): 69 to 686 s each on 16 vCPUs (Intel Xeon 6975P-C).", "PBEsol single point of a clean slab, with the search for lower states, in the DFT code (64 atoms): 719 s on 16 vCPUs (Intel Xeon).", "PBEsol states of a free atom in the DFT code (1 atoms): 11 s on 8 vCPUs (AMD EPYC).", "PBEsol points that settle a minimum, and its search for lower states, in the DFT code, 2 runs (65 atoms): 473 to 1,442 s each on 16 vCPUs (AMD EPYC, Intel Xeon).", "PBEsol points that settle a saddle, and its search for lower states, in the DFT code, 2 runs (65 atoms): 486 to 904 s each on 16 vCPUs (AMD EPYC, Intel Xeon 6975P-C).", "RPBE relaxation of a bulk metal in the DFT code (1 atoms): 9 s on 8 vCPUs (AMD EPYC).", "RPBE relaxation of a clean slab, 2 runs (64 atoms): 67 to 762 s each on 16 vCPUs (Intel Xeon 6975P-C).", "RPBE single point of a clean slab, with the search for lower states, in the DFT code (64 atoms): 1,036 s on 16 vCPUs (Intel Xeon).", "RPBE states of a free atom in the DFT code (1 atoms): 11 s on 8 vCPUs (AMD EPYC).", "RPBE points that settle a minimum, and its search for lower states, in the DFT code, 2 runs (65 atoms): 441 to 465 s each on 16 vCPUs (AMD EPYC).", "RPBE points that settle a saddle, and its search for lower states, in the DFT code, 2 runs (65 atoms): 560 to 777 s each on 16 vCPUs (AMD EPYC)."]}